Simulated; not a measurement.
{"formula": "Pr2BiO2", "space_group": "I4/mmm", "property": "optical response and colour of a metal", "method": {"name": "r²SCAN", "program": "our DFT code", "known_error": "In our tests on 21 metals, its reflectance near 633 nm missed the measured one by 4 percentage points in the median, but by 19 to 28 in copper, TiN and AuAl₂, and in an earlier test by 38 in VN."}, "notes": ["The spectrum is that of independent particles, without local fields or spin–orbit coupling. The free electrons' damping isn't calculated, but taken as 0.1 eV. The transitions between bands are smeared by 0.1 eV, and their lifetimes, which would smooth peaks and dips, are left out.", "A reflectance is a flat surface's at normal incidence, and the colour is that of its mirror reflection in daylight. They and ε are means over polarisations. The film is free-standing and has that mean ε, and the sunlight is AM1.5G. The sphere is far smaller than the wavelength, and a value for a range is a mean over photon energy. The dip is the lowest clear local minimum from 390 to 750 nm, and its place is only rough.", "The 4f electrons of Pr are held in the core, so every transition from or to them is missing.", "The lowest plasmon is taken as the first energy at which ε₁ rises through zero with an ε₂ under 2, or under 5 if that zero is sharp. The strongest peak of energy loss can lie far higher.", "The remaining notes are on the crystal's structure and ground state.", "Pr is calculated as trivalent, with its 4f electrons held in the core, so their moment and levels are left out. Its PAW file is pslibrary's, regenerated with an added f projector that was set by agreement with VASP.", "The ground state's values with spin–orbit coupling are our DFT code's without it, plus the changes that VASP finds in r²SCAN, since our DFT code can't add it with our PAW files that hold 4f electrons in the core."], "structure": {"cell": {"a": 4.046, "c": 14.095}, "sites": [["Pr", "4e", 0, 0, 0.3353], ["Bi", "2a", 0, 0, 0], ["O", "4d", 0, 0.5, 0.25]], "relaxed_in": "r²SCAN", "starting_structure": "a calculated one from the Materials Project"}, "values": {"unscreened_plasma_energy_of_free_electrons_eV": 4.28, "least_unscreened_plasma_energy_over_polarisations_eV": 0.19, "polarisation_of_plasmon_and_onset": "across c", "lowest_plasmon_eV": 2.11, "interband_onset_eV": null, "width_of_clear_window_above_plasmon_eV": 0.49, "reflectance_percent": {"450 nm": 19, "550 nm": 9, "633 nm": 53, "650 nm": 58}, "permittivity_at_633_nm": {"ε1": 1.9, "ε2": 0.37}, "dip_in_reflectance": {"wavelength_nm": 550, "reflectance_percent": 9}, "interband_ε2": {"0.5 eV": 5.4, "0.75 eV": 1.3, "1 eV": 0.5, "1.25 eV": 0.25, "1.5 eV": 0.22, "2 eV": 0.13, "3 eV": 1.8, "5 eV": 9.4}, "colour_CIELAB": {"L*": 50, "a*": 43, "b*": 0, "C*": 43}, "sunlight_absorbed_by_an_opaque_piece_percent": 50, "daylight_through_a_10_nm_film_percent": 94, "width_of_hyperbolic_range_eV": 1.75, "absorption_of_a_small_sphere_in_water_um2_per_um3": {"400 to 700 nm": 12, "700 to 1350 nm": 22}, "mean_interband_ε2_from_800_to_2500_nm": 1.0}, "ground_state": {"method": "r²SCAN", "program": "our DFT code", "energy_above_hull_meV_per_atom": 0, "magnetic_order_without_4f_moments": "none"}, "notes_on_the_results": {"notes": ["The free electrons' plasma energy is 4.28 eV (5.2 across c and 0.2 along c). The plasmon is given for light polarised across c, where the crystal conducts best. With the transitions between bands, the lowest plasmon lies at 2.11 eV, where that polarisation's ε₁ rises through zero and ε₂, with the free electrons' part, is 0.44. By axis, the lowest plasmons are: 2.11 eV across c and 7.16 eV (a zero at 5.99 eV is too damped) along c.", "Up to 8 eV, the mean ε₂ of the transitions between bands has a local peak of 10 at 4.8 eV. For light polarised across c, the ε₂ of the transitions between bands is already over 1 at 0.3 eV, the lowest energy that is looked at, so no onset is given. But it falls under 1 higher up. Counting only energies below 5 eV, it stays there longest from 0.92 eV, and that stretch ends at 2.60 eV. It stays under 1 from the plasmon up to 2.60 eV, which is a clear window of 0.49 eV.", "At 633 nm, by axis, ε is −1.3 + 0.52i across c and 8.3 + 0.08i along c. Depending on the polarisation, it reflects 68% across c and 24% along c, a contrast of 45 points by the unrounded values.", "Between 0.5 and 5 eV, a small sphere of it in water absorbs with its most prominent peak at 1.75 eV, where its cross-section for each volume is 175 μm² per μm³ and ε is −3.5 + 0.71i for the polarisation that absorbs most. The sphere's plasmon needs ε₁ near −3.5 and a small ε₂.", "From 0.3 eV, the lowest energy that is looked at, to 2.05 eV the crystal is hyperbolic: ε₁ is negative for one polarisation and positive for another, and in both larger in size than ε₂. The loss matters least at 1.24 eV, where ε is −14 + 1.8i across c and 7.6 + 0.05i along c. Its upper end is set by the negative ε₁, and just beyond it ε is −0.39 + 0.46i across c."]}, "run_times": {"this_property": ["Our DFT code, r²SCAN single point with independent-particle optics (5 atoms, 512 k-points, 43 empty bands): 6.0 min on 4 vCPUs (AMD EPYC)."]}}